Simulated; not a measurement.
{"formula": "SrCaZnN2", "space_group": "I4mm", "property": "electronic permittivity and Born charges", "method": {"name": "HSE06 perturbation theory, with the ions held, on the structure from r²SCAN", "program": "dft", "known_error": "In our tests of HSE06 on 19 crystals without moments, the electronic permittivity was typically 2% from the measured one, and at worst 35% too low."}, "notes": ["The indices and the reflectance, at normal incidence, hold well below the gap and above the vibrations, and the polarisability is by Clausius and Mossotti's relation. A single permittivity is a mean over directions, and the single index and the reflectance follow from the mean electronic permittivity. The principal indices are listed lowest first, and the birefringence is their spread.", "Tensors have x along a and y in the plane of a and b, and a Born tensor is that of the atom at its site's listed position, with a row for each direction of the field. An element's sites are numbered in the structure's order.", "The structure's stability wasn't tested in HSE06.", "The remaining notes are on the crystal's structure and ground state.", "The gap in r²SCAN is typically 20 to 30% too narrow, by our tests."], "caution": "Some of these results are doubtful; see the notes after them.", "structure": {"cell": {"a": 3.733, "c": 12.611}, "sites": [["Sr", "2a", 0, 0, 0], ["Ca", "2a", 0, 0, 0.322], ["Zn", "2a", 0, 0, 0.658], ["N", "2a", 0, 0, 0.5134], ["N", "2a", 0, 0, 0.802]], "relaxed_in": "r²SCAN", "starting_structure": "a calculated one from the Open Quantum Materials Database"}, "values": {"electronic_permittivity": 5.24, "refractive_index": 2.29, "principal_refractive_indices": [2.164, 2.164, 2.519], "birefringence": 0.355, "reflectance_below_the_gap": 0.153, "electronic_polarisability_Å3_per_formula_unit": 12.3, "electronic_permittivity_tensor": [[4.68, 0, 0], [0, 4.68, 0], [0, 0, 6.34]], "born_charges_e": [{"site": "Sr", "mean": 2.44, "tensor": [[2.38, 0, 0], [0, 2.38, 0], [0, 0, 2.56]]}, {"site": "Ca", "mean": 2.39, "tensor": [[2.33, 0, 0], [0, 2.33, 0], [0, 0, 2.51]]}, {"site": "Zn", "mean": 0.75, "tensor": [[-0.02, 0, 0], [0, -0.02, 0], [0, 0, 2.3]]}, {"site": "N1", "mean": -2.84, "tensor": [[-2.4, 0, 0], [0, -2.4, 0], [0, 0, -3.72]]}, {"site": "N2", "mean": -2.75, "tensor": [[-2.3, 0, 0], [0, -2.3, 0], [0, 0, -3.65]]}]}, "ground_state": {"method": "r²SCAN", "program": "dft", "energy_above_hull_meV_per_atom": 33, "magnetic_order": "none"}, "notes_on_the_results": {"notes": ["Where the gap without exact exchange is narrow or closed, as it is here, HSE06's electronic permittivity can be far off."]}, "run_times": {"this_property": ["HSE06 single point (5 atoms, 100 k-points): 6 s on 16 vCPUs (Intel Xeon).", "HSE06 DFPT permittivity and Born charges with their ground state (5 atoms, 100 k-points, further k-points of its own for the field's response): 36 s on 16 vCPUs (AMD EPYC).", "Together these used 11 vCPU-minutes."]}}